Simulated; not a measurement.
{"formula": "Sr2CuRh3O8", "space_group": "Cm", "property": "magnetic ordering temperature, exchange couplings and magnons", "method": {"name": "r²SCAN+U (U = 3 eV on Cu) fit to collinear orders' energies, with a classical Monte Carlo", "program": "The DFT code and UppASD 6.0.2", "known_error": "Our tests had too few crystals with such spins to give its error."}, "notes": ["These values belong to the calculated collinear order, which may well not be the real one, and another order would have others.", "The couplings are from the energies of collinear orders, with the relaxed crystal held. 22 runs were made, in cells of up to 56 atoms. The k-meshes have 24 to 48 points.", "Without a U, this fit gave KCuF₃ five times its measured temperature, so with spins on Cu its temperatures may be far too high.", "The model leaves out anisotropy, which can hold a collinear order against a small gain.", "The Curie–Weiss temperature is much rougher than an ordering temperature, and can have the wrong sign where couplings compete.", "A coupling's neighbours are the number of such pairs that an atom of its first site has, on average.", "With a U the couplings and magnons may still be too strong. Classical spins order too low, which can hide that in the temperature.", "An element's sites are numbered as they come in the structure.", "The remaining notes are on the crystal's structure and ground state.", "r²SCAN+U can choose the wrong magnetic order, or give one to a crystal that really has none.", "Where Cu is beyond divalent, the gap and the moments can be false: r²SCAN with a U gave both to LaCuO₃, whose films are paramagnetic metals (Wang et al., arXiv:2504.07369, 2025).", "With a U, an order of the d orbitals can distort a crystal far more than it really does."], "caution": "The crystal's structure or ground state is in some doubt; see the notes after the results.", "values": {"neel_temperature_K": null, "mean_field_temperature_K": null, "curie_weiss_temperature_K": 37, "model_keeps_the_order": false, "magnon_bandwidth_meV": null, "mean_spins_with_what_they_induce_μB": {"Cu": 1.2, "Rh1": 0.8}, "chief_couplings": [{"pair": "Cu–Rh1", "distance_Å": 3.34, "neighbours": 2, "spins": "parallel", "J_meV": 13.3}, {"pair": "Cu–Rh1", "distance_Å": 4.9, "neighbours": 1, "spins": "opposed", "J_meV": -1.1}, {"pair": "Cu–Rh1", "distance_Å": 5.05, "neighbours": 1, "spins": "opposed", "J_meV": -19.0}, {"pair": "Cu–Rh1", "distance_Å": 6.87, "neighbours": 2, "spins": "parallel", "J_meV": -0.6}, {"pair": "Cu–Cu", "distance_Å": 6.14, "neighbours": 4, "spins": "opposed", "J_meV": 0.35}, {"pair": "Rh1–Rh1", "distance_Å": 6.14, "neighbours": 4, "spins": "opposed", "J_meV": 3.0}, {"pair": "Rh1–Rh1", "distance_Å": 6.36, "neighbours": 2, "spins": "parallel", "J_meV": 1.8}, {"pair": "Rh1–Rh1", "distance_Å": 7.06, "neighbours": 2, "spins": "parallel", "J_meV": -0.9}]}, "structure": {"cell": {"a": 10.514, "b": 6.36, "c": 7.056, "beta": 126.29}, "sites": [["Sr", "2a", 0, 0, 0], ["Sr", "2a", 0.3567, 0, 0.0883], ["Cu", "2a", 0.5451, 0, 0.6684], ["Rh", "2a", 0.0055, 0, 0.495], ["Rh", "4b", 0.2559, 0.2522, 0.5013], ["O", "2a", 0.2468, 0, 0.6779], ["O", "2a", 0.2802, 0, 0.3446], ["O", "2a", 0.7303, 0, 0.6644], ["O", "2a", 0.7654, 0, 0.3237], ["O", "4b", 0.0018, 0.2166, 0.7023], ["O", "4b", 0.022, 0.2158, 0.3065]], "relaxed_in": "r²SCAN+U (U = 3 eV on Cu)", "starting_structure": "a calculated one from the Alexandria database"}, "ground_state": {"method": "r²SCAN+U", "program": "dft", "energy_above_hull_meV_per_atom": 83, "magnetic_order": "antiferromagnetic"}, "notes_on_the_results": {"notes": ["They are fitted to E = −Σ J e·e over pairs of unit vectors, so a positive J favours parallel spins. There are 14 couplings, out to 7.1 Å, which take in those of longer bonds. Of the couplings, 6 are too small to tell from none, and taken as none. The fit misses the energies by 0.30 meV per spin, where those energies span 47 meV per spin. With only 7 of the couplings it misses by 0.78, so the others may be standing in for something else, and the results are rough. One of the orders lies 1.1 meV per spin below the calculated order.", "All of one atom's couplings add up to: Cu +44.0, Rh1 +35.3 meV. In such a sum each counts as positive where it favours this order. In the model, parallel spins lie 13 meV per spin above this order, with the structure held.", "Cooled in UppASD, the model ends in another collinear order, 1.0 meV per spin below this order. That gain is 5.0% of the cooled state's energy. In that state the Cu–Rh1 pairs at 4.90 Å that are opposed in this order have a mean cosine of +1.00, and the Cu–Rh1 pairs at 6.87 Å that are parallel in this order have a mean cosine of −1.00.", "In a classical Monte Carlo (UppASD) the cooled state orders at 69 K, against 162 K in mean field. Since that state isn't the collinear order that was calculated, neither of its temperatures is given as a value.", "With the same couplings, quantum spins that all had one S would have mean-field and Curie–Weiss temperatures (S + 1)/S times as large as these classical ones. But the model's moments differ in size, and if the real spins do too, no such factor holds.", "The remaining notes are on the crystal's structure and ground state.", "The crystal's relaxation began in space group R3m with 14 atoms in the primitive cell, and didn't keep that symmetry.", "The crystal has moments on Rh, which has no U, and in our tests on such compounds so narrow a gap in r²SCAN+U was typically a seventh of HSE06's.", "The ground state leaves out spin–orbit coupling, which is strong on Rh, and can change or remove the moments, and with them the order and any gap."]}, "run_times": {"this_property": ["r²SCAN+U single point, 22 runs (spin-polarised): from 24 s (28 atoms, 48 k-points) to 2.3 min (56 atoms, 30 k-points) on 16 vCPUs, summing to 26 min.", "UppASD, classical Heisenberg Monte Carlo temperature scan with the model's ground state (4 spins and 24 couplings per cell, supercells of some thousands of spins): 43 s on 16 vCPUs (AMD EPYC).", "Together these used 7.2 vCPU-hours."]}}